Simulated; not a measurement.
{"title": "C in place of N, by its depth in InN(10-10)", "sort": "surface segregation", "process": "epitaxy on InN from the vapour, or its doping, pretreatment or contamination", "equation": "C (deep) + N (shallow) → C (shallow) + N (deep)", "surface": "InN(10-10): the unreconstructed m-plane. It is clean.", "series": [{"series": "surface segregation, as the crystal changes (dopant: C; its sublattice: anion sites; face: (10-10); cover: none)", "what_changes": "the crystal", "here": "InN"}, {"series": "surface segregation, as the face changes (dopant: C; its sublattice: anion sites; crystal: InN; cover: none)", "what_changes": "the face", "here": "(10-10)"}, {"series": "surface segregation, as the dopant changes (its sublattice: anion sites; crystal: InN; face: (10-10); cover: none)", "what_changes": "the dopant", "here": "C"}], "method": {"slab": "The slab has 10 atomic layers, and was built at the bulk's r²SCAN+rVV10 lattice constants. Its lowest two layers are held, as is the underside's ending of H. The top's reconstruction and cover were chosen, and weren't tested against others. The dopant was relaxed from the lattice's sites. No other form, such as an interstitial, was searched for. For this record DFT relaxed all but the 48 held atoms of the slab's 176 (In₈₀CH₁₆N₇₉), in a periodic cell of 14.15 by 11.41 Å at 90° (1.61 nm²) that is 27.5 Å high.", "dft": "Plane-wave PAW DFT in our DFT code, with a cutoff of 510 eV (around which the plane waves fade out), a 2×2 mesh of k-points shifted from Γ by 0.5 and 0.5 of a step, Gaussian smearing of 0.02 eV and a dipole correction. Structures were converged on r²SCAN+rVV10's own forces, to 0.03 eV/Å unless a doubt says otherwise, by our optimiser, in which a learned potential only chooses the next point. Each energy is then a single point with a search for lower electronic states, magnetic ones included. The values in HSE06-D3(BJ), rev-vdW-DF2 and RPBE are such single points on r²SCAN+rVV10's structures, and not those methods' own minima or saddles. RPBE has no dispersion term, so can put a state that dispersion binds, as it does a large adsorbed molecule, far too high.", "search": "Each slab was relaxed by DFT from the built lattice, with no search for rebuilt forms, so a lower form may exist."}, "known_errors": ["This sort of step missed our check against measurements. Against 6 measured segregation enthalpies on Si(001) and Ge(001), r²SCAN+rVV10 was off by 0.29 eV on average (53% of their mean size), and too low in 4. On the same structures the error was 0.30 eV (53%) in HSE06-D3(BJ), 0.26 eV (47%) in rev-vdW-DF2, 0.28 eV (51%) in RPBE. Of 9 differences over 0.3 eV between those cases, r²SCAN+rVV10 had the right sign in 8, and was off by 0.39 eV (72%) on average. The references are all one laboratory's, from growth that may not have reached equilibrium, and no compound was checked.", "On our structures, mostly of non-metals, VASP's single points repeated 133 of r²SCAN+rVV10's barriers to 0.008 eV on average (1% of their mean size), and 159 reaction energies to 0.012 eV (1%). A finer k-mesh moved such values by under 0.01 eV on average (under 1%), and by 0.17 eV at most.", "Segregation energies can depend more on the k-mesh than that average, where the dopant gives a carrier. A dopant can also give its carrier to the surface's own states, and its energy then needn't have levelled off by the deep reference's layer.", "Energies are electronic ones, extrapolated to no smearing, with no zero-point, thermal or entropy terms and no spin–orbit coupling. They hold for this slab and coverage, and the slab's size wasn't varied for this case."], "values": [{"quantity": "segregation energy to the top atomic layer", "definition": "The neutral slab's energy with the C atom there, less that with it in the sixth atomic layer, so it's negative where the shallower site is favoured. There is one C atom to 161 Å² of the face, so neither state is the dilute bulk's.", "eV": {"r²SCAN+rVV10": -0.68, "HSE06-D3(BJ)": -0.84, "rev-vdW-DF2": -0.43, "RPBE": -0.42}, "agreement": "The slab's 3 methods with dispersion agree on the sign, and span 0.41 eV, or 60% of r²SCAN+rVV10's value. RPBE, without dispersion, has the same sign as r²SCAN+rVV10."}, {"quantity": "segregation energy to the second atomic layer", "definition": "As for the value before, at this site.", "eV": {"r²SCAN+rVV10": -0.44, "HSE06-D3(BJ)": -0.45, "rev-vdW-DF2": -0.41, "RPBE": -0.39}, "agreement": "The slab's 3 methods with dispersion agree on the sign, and span 0.04 eV, or 9% of r²SCAN+rVV10's value. RPBE, without dispersion, has the same sign as r²SCAN+rVV10."}, {"quantity": "segregation energy to the third atomic layer", "definition": "As for the value before, at this site.", "eV": {"r²SCAN+rVV10": -0.25, "HSE06-D3(BJ)": -0.33, "rev-vdW-DF2": -0.16, "RPBE": -0.11}, "agreement": "The slab's 3 methods with dispersion agree on the sign, and span 0.17 eV, or 68% of r²SCAN+rVV10's value. RPBE, without dispersion, has the same sign as r²SCAN+rVV10."}, {"quantity": "segregation energy to the fourth atomic layer", "definition": "As for the value before, at this site.", "eV": {"r²SCAN+rVV10": -0.08, "HSE06-D3(BJ)": -0.05, "rev-vdW-DF2": -0.11, "RPBE": -0.11}, "agreement": "The slab's 3 methods with dispersion agree on the sign, and span 0.06 eV. RPBE, without dispersion, has the same sign as r²SCAN+rVV10."}], "states": {"about": "All of these are r²SCAN+rVV10's, unless a key names another method. An atom's number is its place in the cell, and a bonded neighbour is any atom within about 1.3 times the sum of the covalent radii, which at a saddle can be a mere contact. Atoms' moments are Hirshfeld's. A slab's gap and edges are those of the whole thin slab at its k-points, surface states and underside included, so they aren't the material's own. Those points omit Γ, so they can overstate even the slab's gap, and serve only to compare states. The dipole is the whole cell's, and is positive where its positive end is on top.", "each": [{"state": "C in the top atomic layer", "formula": "In₈₀CH₁₆N₇₉", "forms_relaxed_by_dft": 1, "bonded_neighbours_Å": {"C6": "In2 2.12, In27 2.15, In26 2.15"}, "bader_charges_e": {"C6": -1.13}, "moments_muB": {"cell": 1.0, "C6": 0.73}, "gap_eV": {"r²SCAN+rVV10": 0.93, "HSE06-D3(BJ)": 1.48}, "band_edges_from_the_vacuum_eV": {"r²SCAN+rVV10": {"highest_filled": -5.18, "lowest_empty": -4.25}, "HSE06-D3(BJ)": {"highest_filled": -5.46, "lowest_empty": -3.98}}, "dipole_e_Å": 0.56, "positions_Å": "In2 5.31 2.86 20.79; C6 5.31 4.98 20.94; In26 3.49 5.68 20.03; In27 7.13 5.68 20.03"}, {"state": "C in the second atomic layer", "formula": "In₈₀CH₁₆N₇₉", "forms_relaxed_by_dft": 1, "bonded_neighbours_Å": {"C22": "In2 2.11, In1 2.12, In18 2.19, In34 2.23"}, "bader_charges_e": {"C22": -1.38}, "moments_muB": {"cell": 1.0, "N6": 0.32, "C22": 0.18, "N5": 0.11}, "gap_eV": {"r²SCAN+rVV10": 0.18, "HSE06-D3(BJ)": 0.69}, "band_edges_from_the_vacuum_eV": {"r²SCAN+rVV10": {"highest_filled": -5.32, "lowest_empty": -5.14}, "HSE06-D3(BJ)": {"highest_filled": -5.52, "lowest_empty": -4.83}}, "dipole_e_Å": 0.56, "positions_Å": "In1 1.75 2.99 20.75; In2 5.33 2.92 20.75; In18 3.54 -0.06 20.03; C22 3.52 2.12 20.00; In34 3.53 2.82 17.88"}, {"state": "C in the third atomic layer", "formula": "In₈₀CH₁₆N₇₉", "forms_relaxed_by_dft": 1, "bonded_neighbours_Å": {"C38": "In58 2.17, In57 2.17, In34 2.17, In26 2.28"}, "bader_charges_e": {"C38": -1.37}, "moments_muB": {"cell": 1.0, "C38": 0.35, "N6": 0.2, "N5": 0.17}, "gap_eV": {"r²SCAN+rVV10": 0.53, "HSE06-D3(BJ)": 1.07}, "band_edges_from_the_vacuum_eV": {"r²SCAN+rVV10": {"highest_filled": -5.24, "lowest_empty": -4.71}, "HSE06-D3(BJ)": {"highest_filled": -5.49, "lowest_empty": -4.42}}, "dipole_e_Å": 0.6, "positions_Å": "In26 3.53 5.71 20.05; In34 3.54 2.81 17.81; C38 3.54 4.98 17.89; In57 1.74 5.69 16.90; In58 5.33 5.68 16.90"}, {"state": "C in the fourth atomic layer", "formula": "In₈₀CH₁₆N₇₉", "forms_relaxed_by_dft": 1, "bonded_neighbours_Å": {"C54": "In35 2.15, In34 2.15, In66 2.17, In50 2.23"}, "bader_charges_e": {"C54": -1.4}, "moments_muB": {"cell": 1.0, "C54": 0.28}, "gap_eV": {"r²SCAN+rVV10": 0.17, "HSE06-D3(BJ)": 0.64}, "band_edges_from_the_vacuum_eV": {"r²SCAN+rVV10": {"highest_filled": -5.38, "lowest_empty": -5.21}, "HSE06-D3(BJ)": {"highest_filled": -5.71, "lowest_empty": -5.07}}, "dipole_e_Å": 0.57, "positions_Å": "In34 3.51 2.82 17.85; In35 7.10 2.82 17.85; In50 5.31 -0.07 16.89; C54 5.31 2.16 16.87; In66 5.31 2.82 14.80"}, {"state": "C in the sixth atomic layer", "formula": "In₈₀CH₁₆N₇₉", "forms_relaxed_by_dft": 1, "bonded_neighbours_Å": {"C86": "In98 2.16, In66 2.17, In65 2.17, In82 2.23"}, "bader_charges_e": {"C86": -1.37}, "moments_muB": {"cell": 1.0, "C86": 0.36}, "gap_eV": {"r²SCAN+rVV10": 0.23, "HSE06-D3(BJ)": 0.75}, "band_edges_from_the_vacuum_eV": {"r²SCAN+rVV10": {"highest_filled": -5.42, "lowest_empty": -5.19}, "HSE06-D3(BJ)": {"highest_filled": -5.73, "lowest_empty": -4.98}}, "dipole_e_Å": 0.54, "positions_Å": "In65 1.73 2.78 14.80; In66 5.35 2.78 14.80; In82 3.54 -0.08 13.85; C86 3.54 2.15 13.78; In98 3.54 2.85 11.73"}]}, "run_times": ["r²SCAN+rVV10 relaxation in our DFT code, with the learned potential PET-MAD choosing the steps, 5 runs (176 atoms): 857 to 2,481 s each on 32 vCPUs (AMD EPYC, Intel Xeon).", "r²SCAN+rVV10 single point in our DFT code, with a search for lower electronic states, 5 runs (176 atoms): 187 to 389 s each on 32 vCPUs (AMD EPYC, Intel Xeon).", "rev-vdW-DF2 single point in our DFT code, with a search for lower electronic states, 5 runs (176 atoms): 139 to 409 s each on 32 vCPUs (AMD EPYC, Intel Xeon).", "RPBE single point in our DFT code, with a search for lower electronic states, 5 runs (176 atoms): 141 to 905 s each on 32 vCPUs (AMD EPYC, AMD EPYC 9755, Intel Xeon).", "HSE06-D3(BJ) single point in our DFT code, with a search for lower electronic states, 5 runs (176 atoms): 757 to 1,512 s each on 60 vCPUs (AMD EPYC)."]}